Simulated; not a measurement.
{"formula": "BaSrCoF6", "space_group": "P-31c", "property": "Bader charges", "method": {"name": "r²SCAN+U (U = 2.3 eV on Co), with Bader's analysis of the density", "program": "our DFT code", "known_error": "In our tests on over 100 crystals, our DFT code's and VASP's mean charges of an element differed by 0.01 e in the median, and by about 0.3 e at most, in perchlorates, where our DFT code's match a calculation with all the electrons."}, "notes": ["A Bader charge is not an oxidation state: in a salt it's usually smaller, and in an alloy it also counts how the atoms share the space.", "Our own script averages the atoms' charges, and gives any maximum of the density on a bond between two like atoms of a non-metal or metalloid to those atoms.", "The remaining notes are on the crystal's structure and ground state.", "In our tests on five chlorides and bromides, the gap in r²SCAN with a U was up to 1.5 eV too narrow. We have tested no fluoride, whose gap may be several eV too narrow.", "r²SCAN+U can choose the wrong magnetic order, or give one to a crystal that really has none."], "caution": "The crystal's structure or ground state is in some doubt; see the notes after the results.", "values": {"mean_charges_e": {"Ba": 1.75, "Sr": 1.71, "Co": 1.54, "F": -0.83}, "mean_basin_volumes_Å3": {"Ba": 26.7, "Sr": 17.4, "Co": 9.3, "F": 17.6}}, "structure": {"cell": {"a": 5.927, "c": 10.656}, "sites": [["Ba", "2b", 0, 0, 0], ["Sr", "2c", "1/3", "2/3", 0.25], ["Co", "2d", "2/3", "1/3", 0.25], ["F", "12i", 0.0438, 0.3782, 0.6429]], "relaxed_in": "r²SCAN+U (U = 2.3 eV on Co)", "starting_structure": "a calculated one from the Alexandria database"}, "ground_state": {"method": "r²SCAN+U", "program": "our DFT code", "energy_above_hull_meV_per_atom": 108, "magnetic_order": "ferromagnetic", "kind_of_order_is_decided_in_this_method": false}, "notes_on_the_results": {"notes": ["The remaining notes are on the crystal's structure and ground state.", "The magnetic order is undecided, since the lowest states are too close to rank with confidence."]}, "run_times": {"this_property": ["Our DFT code, r²SCAN+U single point with Bader charges (18 atoms, 150 k-points, spin-polarised): 39 s on 16 vCPUs (AMD EPYC)."]}}